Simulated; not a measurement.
{"series": "A molecule breaks one of a surface atom's bonds (the etchant: F₂; the proton's relay: none; the atom's end groups: Br; the atom's bonds to the solid: 3; the kind of bond: one to the solid)", "what_changes": "the surface and its site", "about": "These values are gathered from the members' own records, and the series may have further members that aren't given here. A pair of members is compared in the methods that have both. The methods disagree on it if two put it in opposite orders, each by more than any stated margin, and it's otherwise too close to tell if one is within that margin. Signs are counted likewise. A percentage is null where the mean size is within the margin. Agreement between methods doesn't show that they're right.", "quantities": [{"quantity": "the adsorption energy, in eV", "methods_and_checks": ["Plane-wave PAW DFT on slabs in VASP 6.6.1, with no zero-point terms. A learned potential proposed the structures, r²SCAN+rVV10 converged them, and any other method is a single point on those. Where 17 saddles from the same search were set against experiments, mostly for small molecules on silicon and metals, r²SCAN+rVV10's energy from the gas was off by 0.38 eV on average (70% of their mean size), and too low in 16. Against seven measured activation energies of eliminations from silanes, halodisilanes and germanes in the gas, r²SCAN+rVV10 with zero-point terms was off by 0.18 eV on average (8%), and missed our mark on the changes between like reactions (0.28 eV off, or about 100% of their mean size). On those molecules ωB97M-V (7%) and CCSD(T) (5%) met our marks. The highest step of one atom's removal didn't predict the measured activation energies of eight whole etches of Si and SiO₂, and missed our mark. Three of those, all by halogens or their atoms, had a stage for which no path to a stable product was found, and the other five were off by 0.8 eV on average (about 80%). These checks, and any counts of repeated searches, are from calculations in our DFT code, another code. The quickest 26 of 28 steps that were searched afresh in both codes had the same sort of outcome, though in one a search found only a part of the path. Their r²SCAN+rVV10 barriers and other energies differed by a mean 0.018 eV (under 2%), and by at most 0.05 eV but for two reaction energies (0.13 and 0.28 eV), whose searches probably found different products. The other 2 weren't compared. RPBE has no dispersion term, so can put a state that dispersion binds, as it does a large adsorbed molecule, far too high. The methods' agreement is therefore also counted without it."], "members": [{"member": "Ge(100)-(2×1), with one Br on each dimer atom; site 1; (*Ge)₂(*GeBr)GeBr; bond to *GeBr (a dimer bond)", "note": "Its own record lists a doubt. A search for the etchant's first reaction there has a record of its own.", "r²SCAN+rVV10": -0.19, "HSE06-D3(BJ)": 0.06, "rev-vdW-DF2": -0.27, "RPBE": -0.01}, {"member": "Si(100)-(2×1), with one Br on each dimer atom; site 1; (*Si)₂(*SiBr)SiBr; bond to *SiBr (a dimer bond)", "note": "Its own record lists a doubt. A search for the etchant's first reaction there has a record of its own.", "r²SCAN+rVV10": -0.18, "HSE06-D3(BJ)": 0.05, "rev-vdW-DF2": -0.25, "RPBE": 0.0}, {"member": "Si(111), with one Br on each top Si atom; site 1; (*Si)₃SiBr; bond to *Si (a back bond)", "note": "Its own record lists a doubt. A search for the etchant's first reaction there has a record of its own. In the surface after the step F74 lies 2.0 Å under Si46, where it may not get directly from the gas.", "r²SCAN+rVV10": -0.15, "HSE06-D3(BJ)": 0.03, "rev-vdW-DF2": -0.2, "RPBE": 0.0}], "agreement": {"margin": 0.03, "all methods but RPBE": {"on_each_member's_sign": {"agree": 0, "disagree": 2, "too_close_to_tell": 1}, "on_each_pair's_order": {"agree": 0, "disagree": 0, "too_close_to_tell": 3}}, "all methods": {"on_each_member's_sign": {"agree": 0, "disagree": 2, "too_close_to_tell": 1}, "on_each_pair's_order": {"agree": 0, "disagree": 0, "too_close_to_tell": 3}}, "HSE06-D3(BJ) against r²SCAN+rVV10": {"on_each_member's_sign": {"agree": 0, "disagree": 2, "too_close_to_tell": 1}, "on_each_pair's_order": {"agree": 0, "disagree": 0, "too_close_to_tell": 3}, "mean_difference": 0.22, "mean_absolute_difference_as_percent_of_the_mean_size": 126.9, "mean_absolute_difference_in_changes_between_members_as_percent_of_their_mean_size": null}, "rev-vdW-DF2 against r²SCAN+rVV10": {"on_each_member's_sign": {"agree": 3, "disagree": 0}, "on_each_pair's_order": {"agree": 1, "disagree": 0, "too_close_to_tell": 2}, "mean_difference": -0.0667, "mean_absolute_difference_as_percent_of_the_mean_size": 38.5, "mean_absolute_difference_in_changes_between_members_as_percent_of_their_mean_size": null}, "RPBE against r²SCAN+rVV10": {"on_each_member's_sign": {"agree": 0, "disagree": 0, "too_close_to_tell": 3}, "on_each_pair's_order": {"agree": 0, "disagree": 0, "too_close_to_tell": 3}, "mean_difference": 0.17, "mean_absolute_difference_as_percent_of_the_mean_size": 98.1, "mean_absolute_difference_in_changes_between_members_as_percent_of_their_mean_size": null}}}, {"quantity": "the reaction energy, in eV", "methods_and_checks": ["Plane-wave PAW DFT on slabs in VASP 6.6.1, with no zero-point terms. A learned potential proposed the structures, r²SCAN+rVV10 converged them, and any other method is a single point on those. Where 17 saddles from the same search were set against experiments, mostly for small molecules on silicon and metals, r²SCAN+rVV10's energy from the gas was off by 0.38 eV on average (70% of their mean size), and too low in 16. Against seven measured activation energies of eliminations from silanes, halodisilanes and germanes in the gas, r²SCAN+rVV10 with zero-point terms was off by 0.18 eV on average (8%), and missed our mark on the changes between like reactions (0.28 eV off, or about 100% of their mean size). On those molecules ωB97M-V (7%) and CCSD(T) (5%) met our marks. The highest step of one atom's removal didn't predict the measured activation energies of eight whole etches of Si and SiO₂, and missed our mark. Three of those, all by halogens or their atoms, had a stage for which no path to a stable product was found, and the other five were off by 0.8 eV on average (about 80%). These checks, and any counts of repeated searches, are from calculations in our DFT code, another code. The quickest 26 of 28 steps that were searched afresh in both codes had the same sort of outcome, though in one a search found only a part of the path. Their r²SCAN+rVV10 barriers and other energies differed by a mean 0.018 eV (under 2%), and by at most 0.05 eV but for two reaction energies (0.13 and 0.28 eV), whose searches probably found different products. The other 2 weren't compared. RPBE has no dispersion term, so can put a state that dispersion binds, as it does a large adsorbed molecule, far too high. The methods' agreement is therefore also counted without it."], "members": [{"member": "Ge(100)-(2×1), with one Br on each dimer atom; site 1; (*Ge)₂(*GeBr)GeBr; bond to *GeBr (a dimer bond)", "note": "Its own record lists a doubt. A search for the etchant's first reaction there has a record of its own. It's to the lowest product found. The first search's product gives -5.60 eV in r²SCAN+rVV10. In the lowest product one of the etchant's atoms bridges two others.", "r²SCAN+rVV10": -6.35, "HSE06-D3(BJ)": -6.06, "rev-vdW-DF2": -5.96, "RPBE": -5.13}, {"member": "Si(100)-(2×1), with one Br on each dimer atom; site 1; (*Si)₂(*SiBr)SiBr; bond to *SiBr (a dimer bond)", "note": "Its own record lists a doubt. A search for the etchant's first reaction there has a record of its own. It's to the lowest product found. The first search's product gives -6.42 eV in r²SCAN+rVV10. ", "r²SCAN+rVV10": -7.42, "HSE06-D3(BJ)": -7.13, "rev-vdW-DF2": -6.96, "RPBE": -6.06}, {"member": "Si(111), with one Br on each top Si atom; site 1; (*Si)₃SiBr; bond to *Si (a back bond)", "note": "Its own record lists a doubt. A search for the etchant's first reaction there has a record of its own. In the surface after the step F74 lies 2.0 Å under Si46, where it may not get directly from the gas.", "r²SCAN+rVV10": -5.83, "HSE06-D3(BJ)": -5.48, "rev-vdW-DF2": -5.51, "RPBE": -4.6}], "agreement": {"margin": 0.03, "all methods but RPBE": {"on_each_member's_sign": {"agree": 3, "disagree": 0}, "on_each_pair's_order": {"agree": 3, "disagree": 0}}, "all methods": {"on_each_member's_sign": {"agree": 3, "disagree": 0}, "on_each_pair's_order": {"agree": 3, "disagree": 0}}, "HSE06-D3(BJ) against r²SCAN+rVV10": {"on_each_member's_sign": {"agree": 3, "disagree": 0}, "on_each_pair's_order": {"agree": 3, "disagree": 0}, "mean_difference": 0.31, "mean_absolute_difference_as_percent_of_the_mean_size": 4.7, "mean_absolute_difference_in_changes_between_members_as_percent_of_their_mean_size": 3.8}, "rev-vdW-DF2 against r²SCAN+rVV10": {"on_each_member's_sign": {"agree": 3, "disagree": 0}, "on_each_pair's_order": {"agree": 3, "disagree": 0}, "mean_difference": 0.39, "mean_absolute_difference_as_percent_of_the_mean_size": 6.0, "mean_absolute_difference_in_changes_between_members_as_percent_of_their_mean_size": 8.8}, "RPBE against r²SCAN+rVV10": {"on_each_member's_sign": {"agree": 3, "disagree": 0}, "on_each_pair's_order": {"agree": 3, "disagree": 0}, "mean_difference": 1.27, "mean_absolute_difference_as_percent_of_the_mean_size": 19.4, "mean_absolute_difference_in_changes_between_members_as_percent_of_their_mean_size": 8.8}}}]}